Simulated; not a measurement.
{"film": "amorphous In–Zn oxide (In:Zn = 1:3)", "defect": "one added H", "method": "Plane-wave PAW DFT in VASP 6.6.1, with the potentials In_d, Ga_d_GW, Zn, O and H, at 450 eV, in a periodic amorphous cell of about 72 metal atoms, made self-consistent at the one k-point (¼, ¼, ¼). Each run begins with a rough one in PBEsol, which in a charged cell gives a BRMIX warning, as it starts from neutral atoms. Every run is a single point at a structure that r²SCAN relaxed in our DFT code, in a cell that a learned potential had quenched. A defect's structure is a minimum from a search about one site. It needn't be the lowest there, nor its charge the stable one. The cell has one defect for about 100 O, and a uniform background cancels any charge. Its O are matched to the perfect film's by the least movement, which also names any vacant site, and a distance from the defect is from the nearest of that site and its H. r²SCAN and LAK are meta-GGAs, and HSE06 is a screened hybrid. A shift is a core electron's binding energy, as XPS sees it, less its element's mean in the perfect cell. An initial-state shift has no hole, and is that of the depth of r²SCAN's 1s level, for the metals too. A shift with the hole comes from the cost in total energy of taking an electron from one atom's O 1s, In 3d, Ga 2p or Zn 2p shell and out of the cell, while the valence electrons relax, without spin, and the atoms and the other core electrons are held. That cost less the 1s level's depth is set against its mean over eight O, or two atoms of that metal, drawn at random from the perfect cell, and the difference is added to the initial-state shift. A defect's cell is aligned with the perfect one on the levels of the half of the atoms that lie furthest from the defect. The atoms described are any hydroxyl's O, the nearest metal to any H on metal and, where electrons are trapped, the nearby metal or pair of metals whose spheres gain most s electrons in r²SCAN. Beside an H, those must also match the metals that hold the electrons in our DFT code. If that leaves no O or no metal, the most changed one is added, which is that within 4 Å whose 1s level the defect moves most, up or down. In, Ga and Zn count as bonded to O within 2.65, 2.35 and 2.5 Å, and to H within 2.45, 2.2 and 2.25, and H to O within 1.3.", "film's_making": "The film is modelled by 7 cubic, periodic and stoichiometric cells of 153 atoms, with no surface and no hydrogen of their own. A learned potential cooled each from a melt, at 30 K/ps from 1,900 to 700 K, at no pressure. Most compositions were cooled more slowly, but those like this one then tend to crystallise. 3 more of this film's cells were dropped for beginning to crystallise. r²SCAN relaxed the cells to zero pressure, though a cube keeps a shear stress of about 1 GPa, and aged them: it put a vacancy (neutral, and +2) or a proton at each O, or a hydride beside each metal atom, relaxed, undid that and relaxed again, and kept any form that was over 0.04 eV lower with no O–O or metal–metal bond. A wider search can still find lower ones. A sputtered or ALD film isn't made so, and its structure may differ.", "known_errors": "An initial-state shift can have the wrong sign beside a defect: in our first 450 or so defects, r²SCAN's hole added 0.4 to 1.0 eV at a hydroxyl, and took 0.3 to 1.0 eV from a metal with trapped electrons, 0.2 ± 0.1 from a hydride's metal and 0.1 ± 0.2 from an O beside a vacancy. Beside a charged defect that was alone, with no free carriers, the shifts would be roughly 0.2 eV higher for each positive charge and lower for each negative one, which can be 100% of them, and that isn't added. The few drawn atoms leave the zero of the shifts with a hole unsure by about 0.04 eV, or 8% of a shift of 0.5 eV. In five defects' cells, a cutoff of 600 eV or four k-points moved r²SCAN's shifts by at most 0.01 eV, or 2% of their mean size. Between gases, such shifts were within about 5% of those of PySCF with all electrons, though each metal had only two or three gases. No larger cell was tried, and no second code has repeated a film.", "lab_check": "Against hydroxyls' measured O 1s shifts in eight crystalline hydroxides and oxyhydroxides, r²SCAN's were 14% (0.16 eV) off on average, mostly too small, which passes our bar of 25%. LAK's and HSE06's were 12% off. In amorphous InGaZnO₄, ZnGa₂O₄ and ZnAl₂O₄, seven separations of O 1s from a metal's line, less the same in that metal's own oxide, were 92% (0.23 eV) off in r²SCAN, which misses that bar, though the sources themselves scatter by 0.1 to 0.3 eV. The shifts of metal–metal bonds in GaSe and InSe had the right sign and were 33% too small, but are too few for a test. No shift at a vacancy or a hydride was checked.", "series": "XPS shifts: added H atoms in amorphous In–Zn oxide (In:Zn = 1:3)", "cell": {"name": "cell 4, site 120", "atoms_with_no_defect": "In18 Zn54 O81", "side_Å": 12.36, "film's_density_g/cm³": 6.03}, "charge": "−1", "hydrogen_is": "a hydroxyl", "atoms_within_4_Å_of_the_defect_or_described_below,_by_their_numbers_in_this_cell,_xyz_in_Å": "H 153: 0.00 0.00 0.00; O 118: 0.69 0.56 0.41; O 104: 0.06 -1.75 -1.03; Zn 23: 2.13 -0.75 -0.46; Zn 61: 0.97 -0.20 2.33; Zn 67: -1.90 -1.62 -0.60; O 143: -2.12 -0.82 1.21; In 0: 0.55 2.66 -0.20; O 151: 1.90 -1.71 1.35; O 94: -2.55 0.06 -1.49; Zn 38: -2.43 1.14 1.32; Zn 51: 0.80 -3.04 0.25; O 120: -1.70 2.65 0.19; Zn 59: -1.15 -2.19 2.20; O 76: -0.09 2.56 -2.24; In 6: -2.22 2.24 -1.83; O 110: 2.47 -1.37 -2.41; O 119: -0.33 -1.06 3.56; Zn 31: -0.35 -2.42 -2.83; O 152: 0.73 3.23 1.87; O 133: 2.52 2.73 -0.85; Zn 69: -2.54 -3.78 -1.55", "about_this_form": ["In r²SCAN this form's highest filled level lies over the conduction edge or within 0.3 eV of it, so in a larger cell the band may take its electrons.", "Its H is bonded as at charge +1, and metals nearby trap the two further electrons. Except in Ga-rich films with no In, such forms nearly always lie over their site's form at +1 in HSE06, even with the Fermi level at the conduction edge."], "atoms": [{"line": "O 1s of atom 118", "is": "a hydroxyl's O", "neighbours_(and_how_many_O_each_metal_has)": "Zn at 2.09 Å (4 O), Zn at 2.13 Å (5 O), In at 2.19 Å (6 O); H at 0.976 Å", "from_the_defect_Å": 0.98, "in_the_perfect_film": "Zn at 2.02 Å (4 O), Zn at 2.03 Å (4 O), Zn at 2.08 Å (4 O), In at 2.17 Å (6 O)", "moved_from_there_Å": 0.31, "initial-state_shift_in_r²SCAN_eV": 1.02, "of_which_the_change_from_the_perfect_film_eV": 0.66, "shift_with_the_hole_eV": {"r²SCAN": 1.73, "LAK": 1.87, "HSE06": 1.75}}, {"line": "Zn 2p of atom 69", "is": "a metal with a share of the trapped electrons", "neighbours": "O at 2.01, 2.05 and 2.05 Å; nearest metal Zn at 2.45 Å", "from_the_defect_Å": 4.82, "in_the_perfect_film": "O at 1.97, 1.97, 2.04 and 2.09 Å; nearest metal Zn at 2.81 Å", "moved_from_there_Å": 0.31, "s_electrons_gained_in_r²SCAN": 0.1, "initial-state_shift_in_r²SCAN_eV": 0.38, "of_which_the_change_from_the_perfect_film_eV": 0.07, "shift_with_the_hole_eV": {"r²SCAN": -0.48, "LAK": -0.57, "HSE06": -0.61}}, {"line": "Zn 2p of atom 67", "is": "a metal with a share of the trapped electrons", "neighbours": "O at 1.98, 2.01 and 2.01 Å; nearest metal Zn at 2.45 Å", "from_the_defect_Å": 2.57, "in_the_perfect_film": "O at 1.96, 1.97, 1.97 and 2.03 Å; nearest metal Zn at 2.98 Å", "moved_from_there_Å": 1.22, "s_electrons_gained_in_r²SCAN": 0.1, "initial-state_shift_in_r²SCAN_eV": 0.34, "of_which_the_change_from_the_perfect_film_eV": 0.37, "shift_with_the_hole_eV": {"r²SCAN": -0.64, "LAK": -0.75, "HSE06": -0.79}}], "other_atoms_within_4_Å": {"columns": "the atom (and its neighbours), its distance from the defect in Å, its initial-state shift in r²SCAN, and the change in that from the perfect film, in eV", "rows": ["O 104 (Zn4) 2.03 -0.37 -0.74", "Zn 23 (5 O, was 4 O) 2.30 0.28 -0.08", "Zn 61 (4 O) 2.53 0.28 -0.05", "O 143 (Zn4) 2.57 -0.13 0.02", "In 0 (6 O) 2.72 -0.10 0.03", "O 151 (Zn4) 2.89 -0.08 -0.15", "O 94 (In2Zn2) 2.96 0.12 -0.17", "Zn 38 (4 O) 2.99 -0.05 -0.02", "Zn 51 (4 O) 3.15 -0.22 -0.20", "O 120 (In2Zn2) 3.16 0.51 0.02", "Zn 59 (4 O) 3.31 0.31 0.00", "O 76 (In3Zn) 3.40 0.01 -0.01", "In 6 (6 O) 3.65 0.00 0.06", "O 110 (InZn3) 3.71 0.18 -0.24", "O 119 (Zn4) 3.73 0.27 0.08", "Zn 31 (4 O) 3.74 0.26 0.02", "O 152 (In2Zn2) 3.80 0.02 -0.04", "O 133 (InZn2) 3.81 -0.51 -0.01"]}, "initial-state_shifts_in_r²SCAN_of_the_cell's_80_O_other_than_a_hydroxyl's": {"mean_change_from_the_perfect_film_of_the_10_within_4_Å_eV": -0.12, "greatest_eV": {"here": 0.65, "at_the_same_sites_in_the_perfect_film": 0.7}, "number_over_+0.8_eV": {"here": 0, "at_the_same_sites_in_the_perfect_film": 0}}, "rough_addition_to_the_shifts_beside_the_defect_if_it_were_alone,_with_no_background_or_free_carriers,_as_a_point_charge_in_the_film's_calculated_static_permittivity_eV": -0.21, "mean_seconds_for_one_hole_on_16_vCPUs,_with_the_last_two_starting_from_r²SCAN's_orbitals": {"the start in PBEsol": 189, "r²SCAN": 336, "LAK": 482, "HSE06": 2213}, "run_times": ["r²SCAN ground state, with core levels and field gradients, in VASP, 2 runs (153 to 154 atoms): 417 to 579 s each on 16 vCPUs (AMD EPYC, Intel Xeon).", "single points with a core hole in r²SCAN, then LAK, then HSE06, in VASP, 3 runs (154 atoms): 2,409 to 3,998 s each on 16 vCPUs (AMD EPYC, Intel Xeon).", "LAK ground state, with core levels and field gradients, in VASP (154 atoms): 493 s on 16 vCPUs (AMD EPYC).", "HSE06 ground state, with core levels and field gradients, in VASP (154 atoms): 3,008 s on 16 vCPUs (AMD EPYC)."]}